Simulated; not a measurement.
{"formula": "BaNi2S3", "space_group": "Cmcm", "property": "orbital make-up of the electronic states", "method": {"name": "r²SCAN, with Löwdin's projections of the states", "program": "our DFT code", "known_error": "In our tests on 61 crystals, our DFT code and VASP agreed within 0.05 eV on a centre and 1 point on a share nine times in ten, but another choice of orbitals often changes a share by 10 to 60% of itself, and typically moves a centre by 0.1 eV, or by 0.3 for an early metal's d and 0.7 for a metal's p."}, "notes": ["Our DFT code projects the states on free atoms' orbitals, made orthogonal by Löwdin's method, and our own script averages over energy, so counts and shares are approximate.", "A shell's centre is the mean energy of the middle 80% of its filled states, over all its element's atoms, and its marks are the means around their 10% and 90% points. Its count includes its share of the bonds, so a formally empty shell has one too.", "Energies are from the valence-band top, and states are counted down to −12 eV, or −17 for Ba 5p and S 3p. A shell may have gaps between its marks, so its centre is a mean and needn't be a level. Weight in a distant band can pull a mark far out, and the centre too.", "The shares of the highest filled and the lowest empty state are means over any states that are degenerate with them. Those within 0.3 eV can differ, since a flatter band nearby can outweigh that state.", "The rest of the states lies in shells that aren't named, such as most elements' outer s, or in no orbital, as between the atoms. Most metals' empty p shells aren't projected on, so their neighbours' counts and shares take in part of that weight.", "The empty d shell of Ba is projected on for the shares, and not for the counts.", "The d shell of Ba is wide enough to take in part of the neighbours' states, so its weight in the filled states can be too high.", "These states are calculated without spin–orbit coupling, which would split Ba 5p.", "The remaining notes are on the crystal's structure and ground state.", "r²SCAN's large moments can open a gap in a chalcogenide or pnictide of Fe, Co or Ni that is really a metal, as FeSe is, though a real gap may also be over twice as wide.", "r²SCAN can choose the wrong magnetic order, or give one to a crystal that really has none."], "caution": "The crystal's structure or ground state is in some doubt; see the notes after the results.", "values": {"filled_shells": {"Ba 5p": {"electrons_per_atom": 6.0, "centre_eV": -13.08, "lower_mark_eV": -13.8, "upper_mark_eV": -12.3}, "Ni 3d": {"electrons_per_atom": 8.6, "centre_eV": -2.56, "lower_mark_eV": -4.7, "upper_mark_eV": -0.7}, "S 3p": {"electrons_per_atom": 4.9, "centre_eV": -3.52, "lower_mark_eV": -5.8, "upper_mark_eV": -0.7}}, "shares_within_0.3_eV_of_the_valence_band_top_percent": {"S 3p": 49, "Ni 3d": 45, "Ba 5d": 3, "the rest": 3}, "shares_within_0.3_eV_of_the_conduction_band_bottom_percent": {"Ni 3d": 63, "S 3p": 30, "Ba 5d": 3, "the rest": 4}, "shares_of_the_highest_filled_state_percent": {"S 3p": 50, "Ni 3d": 44, "Ba 5d": 2, "the rest": 4}, "shares_of_the_lowest_empty_state_percent": {"Ni 3d": 87, "S 3p": 10, "Ba 5d": 2, "the rest": 1}}, "structure": {"cell": {"a": 8.874, "b": 10.988, "c": 5.135}, "sites": [["Ba", "4c", 0, 0.1842, 0.25], ["Ni", "8e", 0.343, 0, 0], ["S", "4c", 0, 0.6107, 0.25], ["S", "8g", 0.2111, 0.8772, 0.25]], "relaxed_in": "r²SCAN", "starting_structure": "a calculated one from the Alexandria database"}, "ground_state": {"method": "r²SCAN", "program": "our DFT code", "energy_above_hull_meV_per_atom": 66, "magnetic_order": "antiferromagnetic"}, "notes_on_the_results": {"notes": ["The highest energy at which Ba 5p holds most of the states is −12.53 eV, with no empty range between that and the next filled states.", "The remaining notes are on the crystal's structure and ground state.", "Another structure of this formula, one built by analogy with a form of BaPt₂S₃, in space group P4_12_12, lies 29 meV per atom below the crystal."]}, "run_times": {"this_property": ["Our DFT code, r²SCAN single point with density of states, 2 runs (24 atoms, 72 k-points, 385-point k-mesh for the density of states, spin-polarised): 2.0 to 3.5 min each on 16 vCPUs.", "Of these, the runs added for the analysis of the shells (methods run: r²SCAN) used 32 vCPU-minutes.", "Of these, the runs added for the analysis of the band edges (methods run: r²SCAN) used 56 vCPU-minutes.", "A calculation may also rest on runs that weren't added for it."]}}